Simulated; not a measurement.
{"subject": "Segregation of Ni in place of Si to the coincidence interface of tetragonal WSi2(110) with Ti-terminated TiN(111)", "series": ["Guests in place of Si at the coincidence interface of tetragonal WSi2(110) with Ti-terminated TiN(111), in which the guest changes", "Ni in place of Si at the interfaces of WSi2 (C11b), in which the other material or the faces that meet changes"], "method": "Plane-wave PAW r²SCAN, at a cutoff of 510 eV, with no spin–orbit coupling, zero-point energy or entropy. The periodic cell has 135 sites and one guest for every 0.71 nm² of the interface, 9.0 Å from its images. Its size is fixed, and its second interface, whose atoms are held, is 13.6 Å away across the WSi2. The learned potential PET-MAD proposed forms at the interface from 63 starts. r²SCAN relaxed 7 of those forms, mostly the likeliest to be lowest. The perfect crystal, in a cell of 81 sites, was searched likewise. Throughout, the perfect crystal included, the guest replaces one Si atom. It may prefer another sort of site, which isn't compared here. A guest beside a vacancy wasn't tried, and a large one may lie lower there. Nor was it tried on the sites of the TiN or inside that, where it may lie lower. Relaxations ran to 0.015 eV/Å, looser than the program's default, on 6 k-points with a Gaussian smearing of 0.25 eV. Each energy is a single point on 35 k-points, at a smearing of 0.15 eV, with a search for lower electronic states, extrapolated to no smearing. In those the program solves a few k-points and interpolates to the rest, which isn't its default, and the search's trials take a coarser mesh. The other cells' meshes are about as dense. The other methods are such single points on r²SCAN's lowest structures, scaled to their own volume of WSi2: PBEsol (480 eV, lengths × 0.9988) and RPBE (480 eV, lengths × 1.011). Neighbours are an element's atoms up to 1.25 times as far as its nearest. A segregation energy is a form's energy less that of the guest's lowest form in the perfect crystal, so a negative one means that the interface binds it. The perfect crystal's lowest form was also relaxed in r²SCAN in a cell of 432 sites. That changes its lowest energy by -0.29 eV in r²SCAN, -0.26 eV in PBEsol and -0.25 eV in RPBE, and the segregation energies count from there. Whether the guest would dissolve or precipitate isn't tested.", "known_errors": "In our tests on 6 cases at interfaces, twice the area moved the lowest segregation energy by 0.04 eV on average (8% of the mean size, and at most 0.11 eV), and the change in the work of separation by 0.07 eV on average (8% of the mean size, and at most 0.18 eV). Harder searches on other potentials found a form over 0.05 eV lower, in the bulk or at the interface, in none of 20 random cases, and on the faces in 4 of 20. None of those tests had a compound wire or SiO2. In MoSi2 and WSi2 a defect's energy can converge slowly with the cell's size. So a weak binding's sign may differ at a lower coverage. ", "lab_check": "Too few measurements could be compared to pass or fail our segregation energies at interfaces. Against the only one, a loosely measured enthalpy at Al's interface with Al₂O₃, r²SCAN bound the guest too weakly, by 57% of the measured size.", "clean_interface": {"method": "r²SCAN", "surface_cells_of_wire_and_partner": [4, 9], "angle_between_their_shortest_lattice_vectors_deg": 0.2, "wire_strain_percent": 0, "partner_principal_strains_percent": [1.2, 0.4], "wire_thickness_A": 13.6, "partner_thickness_A": 9.6, "wire_atoms_in_a_full_layer": 12, "wire_atoms_added_at_the_interface": 0, "wires_outer_layers": [{"atoms": 12, "spacing_from_the_partners_first_layer_A": 2.34}], "pairs_across_the_interface": {"Si-N": {"shortest_A": 3.49}, "Si-Ti": {"shortest_A": 2.46, "within_3.25_A": {"pairs_per_nm2": 19.7, "mean_A": 2.66}}, "W-N": {"shortest_A": 3.62}, "W-Ti": {"shortest_A": 2.55, "within_3.86_A": {"pairs_per_nm2": 26.8, "mean_A": 3.32}}}, "work_of_separation_J_m2": 4.49, "work_of_parting_one_layer_within_the_wire_J_m2": 4.3, "found_by": "learned potentials' searches over translations and the number of the wire's formula units, with the lowest forms relaxed in r²SCAN. The orientation and termination were chosen, and the interface was kept sharp."}, "in_the_perfect_crystal": [{"form": "in place of Si", "r²SCAN": {"site_without_the_guest": {"neighbours": "9 Si at a mean 2.88 Å and 5 W at a mean 2.61 Å", "Voronoi_volume_A3": 13.4}, "guest_to_neighbours_A": {"Si": [2.46, 2.46, 2.46, 2.46, 2.51], "W": [2.64, 2.69, 2.69, 2.7, 2.7]}, "guest_Voronoi_volume_A3": 12.8, "largest_move_of_the_host_A": 0.14, "guest_Bader_charge_e": -0.29, "guest_Hirshfeld_moment_muB": 0.32}, "PBEsol": {"guest_Hirshfeld_moment_muB": 0.0}, "RPBE": {"guest_Hirshfeld_moment_muB": 0.0}}], "at_the_interface": [{"form": "in place of Si, 1.1 Å from the plane", "such_places_per_nm2": 2.82, "r²SCAN": {"site_without_the_guest": {"neighbours": "4 Si at a mean 2.63 Å, 4 W at a mean 2.64 Å and 3 Ti at a mean 2.90 Å", "Voronoi_volume_A3": 14.2}, "guest_to_neighbours_A": {"Si": [2.4, 2.45, 2.52, 2.75], "Ti": [2.56, 2.59], "W": [2.66, 2.68, 2.78, 2.9]}, "guest_Voronoi_volume_A3": 13.8, "largest_move_of_the_host_A": 0.28, "guest_Bader_charge_e": -0.59, "guest_Hirshfeld_moment_muB": 0.0, "segregation_energy_eV": -0.42}, "PBEsol": {"guest_Hirshfeld_moment_muB": 0.0}, "RPBE": {"guest_Hirshfeld_moment_muB": 0.0}}, {"form": "in place of Si, 1.1 Å from the plane", "such_places_per_nm2": 2.82, "r²SCAN": {"site_without_the_guest": {"neighbours": "4 W at a mean 2.62 Å, 4 Si at a mean 2.64 Å, 2 Ti at a mean 2.71 Å and 3 N at a mean 3.94 Å", "Voronoi_volume_A3": 14.2}, "guest_to_neighbours_A": {"Si": [2.46, 2.46, 2.53, 2.76], "Ti": [2.55, 2.59], "W": [2.67, 2.69, 2.74, 2.9], "N": [3.31, 3.95, 3.95]}, "guest_Voronoi_volume_A3": 13.9, "largest_move_of_the_host_A": 0.26, "guest_Bader_charge_e": -0.57, "guest_Hirshfeld_moment_muB": 0.0, "segregation_energy_eV": -0.35}}, {"form": "in place of Si, 1.4 Å from the plane (the tightest site)", "such_places_per_nm2": 1.41, "r²SCAN": {"site_without_the_guest": {"neighbours": "1 Ti at a mean 2.46 Å, 4 W at a mean 2.58 Å and 6 Si at a mean 2.71 Å", "Voronoi_volume_A3": 13.0}, "guest_to_neighbours_A": {"Si": [2.36, 2.36, 2.37, 2.39], "Ti": [2.4], "W": [2.53, 2.67, 2.73, 2.73]}, "guest_Voronoi_volume_A3": 12.1, "largest_move_of_the_host_A": 0.2, "guest_Bader_charge_e": -0.58, "guest_Hirshfeld_moment_muB": 0.0, "segregation_energy_eV": -0.24}}, {"form": "in place of Si, 1.1 Å from the plane", "such_places_per_nm2": 1.41, "r²SCAN": {"site_without_the_guest": {"neighbours": "4 Si at a mean 2.66 Å, 4 W at a mean 2.63 Å, 3 Ti at a mean 2.89 Å and 3 N at a mean 3.89 Å", "Voronoi_volume_A3": 14.3}, "guest_to_neighbours_A": {"Si": [2.43, 2.56, 2.56, 2.74], "Ti": [2.59, 2.59], "W": [2.62, 2.62, 2.81, 2.88]}, "guest_Voronoi_volume_A3": 14.0, "largest_move_of_the_host_A": 0.19, "guest_Bader_charge_e": -0.55, "guest_Hirshfeld_moment_muB": 0.0, "segregation_energy_eV": -0.2}}, {"form": "in place of Si, 1.4 Å from the plane", "such_places_per_nm2": 1.41, "r²SCAN": {"site_without_the_guest": {"neighbours": "1 Ti at a mean 2.47 Å, 6 Si at a mean 2.73 Å and 4 W at a mean 2.57 Å", "Voronoi_volume_A3": 13.2}, "guest_to_neighbours_A": {"Ti": [2.37], "Si": [2.38, 2.42, 2.42, 2.44], "W": [2.54, 2.64, 2.69, 2.7]}, "guest_Voronoi_volume_A3": 12.3, "largest_move_of_the_host_A": 0.18, "guest_Bader_charge_e": -0.54, "guest_Hirshfeld_moment_muB": 0.0, "segregation_energy_eV": -0.15}}, {"form": "in place of Si, 1.1 Å from the plane (the roomiest site)", "such_places_per_nm2": 1.41, "r²SCAN": {"site_without_the_guest": {"neighbours": "4 W at a mean 2.63 Å, 6 Si at a mean 2.85 Å, 3 Ti at a mean 2.92 Å and 3 N at a mean 3.95 Å", "Voronoi_volume_A3": 14.3}, "guest_to_neighbours_A": {"Si": [2.48, 2.58, 2.58, 2.72], "Ti": [2.59, 2.59], "W": [2.63, 2.63, 2.76, 2.88], "N": [3.32, 4.01, 4.01]}, "guest_Voronoi_volume_A3": 14.1, "largest_move_of_the_host_A": 0.16, "guest_Bader_charge_e": -0.52, "guest_Hirshfeld_moment_muB": 0.0, "segregation_energy_eV": -0.11}}], "lowest_form": {"segregation_energy_eV": {"r²SCAN": -0.42, "PBEsol": -0.32, "RPBE": -0.33}, "agreement": "The methods agree on the sign. In r²SCAN, PBEsol and RPBE the interface binds the guest. They span 0.10 eV, or 24% of the largest."}, "cohesion": {"method": "The cell is parted between its two materials by 13 Å of vacuum, with a dipole correction, and relaxed. The change in the work of separation is the guest's energy on the faces less that in its lowest form at the interface (Rice and Wang's measure), so a positive one strengthens it and a negative one embrittles it. This is ideal brittle parting, with no plasticity, and it matters only as far as the guest gathers there. r²SCAN relaxed 4 of the potential's forms on the faces. The two materials stay joined at the cell's second interface.", "lab_check": "This sort missed its lab check, of the sign of a guest's effect on adhesion. With the guest in the lowest form that counted on either face, r²SCAN (in some cases r²SCAN+rVV10) had the right sign in 12 of 13 cases where it lowers a measured adhesion, and in 6 of 11 where it raises one (3 of 11 before we found values on oxides' faces unsound, and stopped counting them). With the guest kept on the wire's face those were 9 of 13 and 9 of 11. Most of the measurements are loose, and a bare face can be far more reactive than a real one.", "doubts": ["Some of these results are doubtful; see the notes after them."], "with_the_guest_on_the_face_of_the_wire": {"form": "in place of Si, in the outermost plane of the face of WSi2", "r²SCAN": {"site_without_the_guest": {"neighbours": "4 Si at a mean 2.62 Å and 4 W at a mean 2.62 Å"}, "guest_to_neighbours_A": {"Si": [2.52, 2.63, 2.64, 2.71], "W": [2.55, 2.61, 2.61, 2.8]}, "largest_move_of_the_host_A": 0.07, "guest_Bader_charge_e": -0.16, "guest_Hirshfeld_moment_muB": 0.0, "change_in_work_function_eV": 0.18, "segregation_energy_eV": -1.08}, "PBEsol": {"guest_Hirshfeld_moment_muB": 0.0}, "RPBE": {"guest_Hirshfeld_moment_muB": 0.0}, "change_in_work_of_separation_eV_per_guest": {"r²SCAN": -0.67, "PBEsol": -0.66, "RPBE": -0.68}, "at_this_coverage": {"r²SCAN": {"J_m2": -0.15, "percent_of_the_clean_work": -3.4}}, "agreement": "The methods agree on the sign. In r²SCAN, PBEsol and RPBE it lowers the work of separation of the interface. They span 0.02 eV, or 3% of the largest."}, "with_the_guest_on_the_face_of_the_other_material": {"form": "1.7 Å beyond the outermost plane of the face of TiN, with one Si site left empty on the other face", "r²SCAN": {"site_without_the_guest": {"neighbours": "4 Si at a mean 2.62 Å and 4 W at a mean 2.62 Å"}, "guest_to_neighbours_A": {"Ti": [2.43, 2.43, 2.43], "N": [3.34, 3.35, 3.35]}, "largest_move_of_the_host_A": 0.07, "guest_Bader_charge_e": -0.92, "guest_Hirshfeld_moment_muB": 0.56, "change_in_work_function_eV": -0.27, "segregation_energy_eV": 0.5}, "PBEsol": {"guest_Hirshfeld_moment_muB": 0.27}, "RPBE": {"guest_Hirshfeld_moment_muB": 0.39}, "change_in_work_of_separation_eV_per_guest": {"r²SCAN": 0.91, "PBEsol": 1.2, "RPBE": 0.68}, "at_this_coverage": {"r²SCAN": {"J_m2": 0.21, "percent_of_the_clean_work": 4.6}}, "agreement": "The methods agree on the sign. In r²SCAN, PBEsol and RPBE it raises the work of this parting, which isn't the easiest. They span 0.52 eV, or 43% of the largest."}, "notes_on_the_results": {"doubts": ["In r²SCAN, PBEsol and RPBE, on the faces, the cell without the guest is magnetic, and the guest can change its moments.", "The clean WSi2 parts more easily within itself, so this isn't where the joint would break, and its own atoms may also gain by staying on the other face."]}}, "structure": {"about": "The lowest form at the interface, relaxed in r²SCAN, in Å, from the guest outwards. The interface is normal to z.", "cell": [[9.029, 0.0, 0.0], [4.46, 7.851, 0.0], [1.113, 0.648, 23.214]], "atoms": "Ni 0.00 0.00 0.00; Si 2.04 -1.16 -0.52; Si -2.13 -1.19 -0.17; Si -0.04 2.51 -0.20; Ti 0.78 1.30 2.06; Ti -0.72 -1.35 2.09; W -0.03 -2.64 -0.34; W 2.26 1.40 -0.31; Si 1.06 0.67 -2.45; W -2.38 1.40 -0.30; W -1.16 -0.64 -2.58; Ti 2.31 -1.34 1.94; N -0.70 0.39 3.25; Si -1.18 1.98 -2.48; Ti -2.20 1.25 2.25; Si 1.09 -1.95 -2.59; N 2.28 0.40 3.17; N 0.80 -2.21 3.19; Si -3.42 0.68 -2.49; W 3.38 -0.64 -2.57; Si -1.12 -3.24 -2.59; W 1.06 3.29 -2.58; Si 2.24 -3.79 -0.20; Si 4.41 -0.05 -0.20; Ti -3.73 -1.31 2.02; Ti -0.78 3.89 2.01; N 0.75 3.04 3.17; N -2.23 -2.21 3.18; Ti 0.77 -0.46 4.41; Si -2.27 -3.86 -0.49; Ti 3.81 1.29 2.02; Si 3.34 1.98 -2.54; Si -3.40 -1.94 -2.52; Si -0.03 0.02 -4.80; Ti 2.25 3.89 1.98; N -2.25 3.03 3.23; N -3.74 0.41 3.24; Ti -0.72 2.17 4.44; Ti -2.23 -0.48 4.44; Si 4.44 2.69 -0.23; W -4.50 -2.61 -0.32; Ti 2.27 2.16 4.35; Ti -0.72 -3.10 4.36; Si -2.26 -1.29 -4.81; Si 2.25 -1.29 -4.82; W 2.23 1.32 -4.83; Si -0.03 2.63 -4.82; W -2.29 1.32 -4.82; W 0.00 -2.61 -4.84; N 3.77 3.02 3.18; Ti 3.79 -0.45 4.38; Ti 2.30 -3.08 4.39; N 0.77 1.27 5.65; N -0.71 -1.33 5.65; N 2.29 -1.34 5.64; N -2.25 1.29 5.68; Ti -3.72 -3.08 4.34; N -5.23 -2.21 3.18; Si -4.54 0.01 -4.82; Si -2.27 -3.92 -4.83; Ti 5.28 3.88 2.05; N 3.76 1.27 5.64; N -3.76 -1.33 5.64; N -0.77 3.92 5.64; W 5.59 3.30 -2.56; Si -5.65 -3.25 -2.52; Ti -0.75 0.42 6.94; Si 4.49 2.63 -4.81; W -4.52 -2.60 -4.83; N 2.24 3.90 5.61; Ti 5.25 2.16 4.42; W -1.13 -0.65 -7.10; Si 1.12 0.67 -7.10; Ti 2.27 0.42 6.88; Ti 0.77 -2.21 6.89; Si -1.15 1.96 -7.08; Si 1.12 -1.97 -7.09; Ti 0.72 3.02 6.85; Ti -2.23 -2.18 6.85; Si -3.39 0.67 -7.08; W 3.38 -0.65 -7.09; Ti -3.75 0.42 6.92; Si -1.12 -3.27 -7.09; W 1.09 3.27 -7.10; Ti -2.27 3.03 6.93; Si 3.35 1.96 -7.10; Si -3.39 -1.97 -7.10; N 0.76 -0.45 8.11; Ti 3.77 3.02 6.85; N -0.75 2.17 8.10; N -2.25 -0.46 8.11; N 2.25 2.14 8.04; N -0.71 -3.06 8.04; N 5.27 3.91 5.64; Ti -5.23 -2.20 6.88; N 3.77 -0.46 8.10; N 2.29 -3.07 8.11; Si -6.77 -3.92 -4.81; Ti -0.75 -1.35 9.25; Si 0.00 0.00 -9.38; Ti 0.76 1.31 9.26; N -3.75 -3.06 8.04; W 5.61 3.27 -7.10; Si -5.62 -3.27 -7.10; Ti -2.24 1.30 9.31; Si 2.29 -1.30 -9.32; Ti 2.26 -1.34 9.33; W -2.25 1.31 -9.35; W 0.01 -2.63 -9.35; W 2.25 1.31 -9.38; Si -2.25 -1.32 -9.38; Si -0.01 2.62 -9.42; N 5.26 2.16 8.11; Ti 3.75 1.30 9.22; Ti -3.74 -1.34 9.22; Ti 2.23 3.90 9.00; Ti -0.75 3.90 9.26; Si -4.53 -0.01 -9.32; Si -2.23 -3.94 -9.42; Si 4.50 2.61 -9.38; W -4.49 -2.63 -9.38; Ti 5.22 3.91 9.25; Si 1.18 -1.97 -11.42; W -1.12 -0.66 -11.60; Si 2.28 1.22 11.47; Si 0.08 -2.60 11.47; Si -0.04 2.58 11.50; Si -2.27 -1.31 11.49; Si -3.39 0.63 -11.44; W 3.41 -0.66 -11.57; Si -6.74 -3.94 -9.38; W 2.23 3.90 11.56; Si -4.53 -2.58 11.47; Si 4.51 2.56 11.49; W 5.63 3.25 -11.60"}, "run_times": ["relaxations with the learned potential PET-MAD, which propose the guest's sites, 3 runs (81 to 135 atoms): 60 to 253 s each on 16 vCPUs (AMD EPYC).", "r²SCAN relaxation, 5 runs (81 to 135 atoms): 79 to 728 s each on 8 vCPUs (AMD EPYC, Intel Xeon).", "r²SCAN single point, with a search for lower electronic states, in the DFT code, 2 runs (81 atoms): 254 to 464 s each on 8 vCPUs (AMD EPYC).", "r²SCAN single point, with a search for lower electronic states, in the DFT code, 8 runs (81 to 135 atoms): 174 to 2,215 s each on 16 vCPUs (AMD EPYC, Intel Xeon).", "PBEsol stresses of the perfect crystal, for its lattice, in the DFT code (3 atoms): 22 s on 16 vCPUs (AMD EPYC).", "PBEsol single point, with a search for lower electronic states, in the DFT code, 2 runs (81 to 135 atoms): 118 to 356 s each on 16 vCPUs (AMD EPYC, Intel Xeon).", "PBEsol single point, with a search for lower electronic states, in the DFT code, 2 runs (81 atoms): 102 to 263 s each on 8 vCPUs (AMD EPYC, Intel Xeon).", "RPBE stresses of the perfect crystal, for its lattice, in the DFT code (3 atoms): 25 s on 16 vCPUs (AMD EPYC).", "RPBE single point, with a search for lower electronic states, in the DFT code, 2 runs (81 to 135 atoms): 125 to 429 s each on 16 vCPUs (AMD EPYC, Intel Xeon 6975P-C).", "RPBE single point, with a search for lower electronic states, in the DFT code, 2 runs (81 atoms): 252 to 335 s each on 8 vCPUs (AMD EPYC, Intel Xeon Platinum 8259CL).", "r²SCAN relaxation, in which at least one calculation stopped for want of memory, 7 runs: 423 to 1,721 s each on 8 vCPUs (AMD EPYC, Intel Xeon).", "r²SCAN relaxation, 11 runs (135 atoms): 223 to 2,493 s each on 16 vCPUs (AMD EPYC, AMD EPYC 9755, Intel Xeon, Intel Xeon 6975P-C).", "PBEsol single point, with a search for lower electronic states, in the DFT code, 6 runs (81 to 432 atoms): 20 to 57 s each on one H100.", "RPBE single point, with a search for lower electronic states, in the DFT code, 6 runs (81 to 432 atoms): 16 to 60 s each on one H100.", "r²SCAN relaxation, 3 runs (135 to 432 atoms): 37 to 50 s each on one H100.", "r²SCAN single point, with a search for lower electronic states, in the DFT code (135 atoms): 134 s on one H200.", "r²SCAN single point, with a search for lower electronic states, in the DFT code, 5 runs (81 to 432 atoms): 19 to 142 s each on one H100.", "PBEsol single point, with a search for lower electronic states, in the DFT code (135 atoms): 50 s on one H200.", "RPBE single point, with a search for lower electronic states, in the DFT code (135 atoms): 58 s on one H200."]}